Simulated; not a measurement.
{"formula": "Te", "space_group": "R-3", "property": "point defect", "of": {"defect": "I on Te's site"}, "method": {"name": "r²SCAN+rVV10 supercell at one k-point, searched from several starting structures in PBEsol, corrected for its size, and set against HSE06's band edges", "program": "VASP 6.6.1, with our DFT code for the band edges and the permittivity, and pydefect 0.10.1 for the correction"}, "notes": ["Charges from +1 to −1 were calculated, in a supercell of 48 atoms whose images lie 12.2 Å apart. There, at one mean-value k-point, away from Γ, VASP relaxed ten defect structures with PBEsol, and then, with r²SCAN+rVV10, the best at each charge that the defect held. A relaxation stops, often at its first step in the second functional, once it is predicted to gain under 4 meV more in the first or 8 meV in the second, and that gain is counted. One that runs out of steps may have up to 50 meV left. The size correction (after Kumagai and Oba) uses a static permittivity of 20 to 68 by axis.", "Only the nearest neighbours are listed, so longer bonds may be left out.", "The remaining notes are on the crystal's structure and ground state.", "Without spin–orbit coupling, a narrow gap in r²SCAN+rVV10 of a compound of Sb, Te, Hg or Tl can be too wide as well as too narrow."], "caution": "Some of these results are doubtful; see the notes after them.", "values": {"stable_charges": null, "transition_levels": null, "formation_energy_with_fermi_level_at_valence_band_top_eV": null, "formation_energy_with_fermi_level_in_mid_gap_eV": null}, "structure": {"cell": {"a": 12.228, "c": 4.813}, "sites": [["Te", "18f", 0.0377, 0.2191, 0.1476]], "relaxed_in": "r²SCAN+rVV10", "starting_structure": "a calculated one from the Alexandria database"}, "ground_state": {"method": "r²SCAN+rVV10", "program": "our DFT code", "energy_above_hull_meV_per_atom": 27, "magnetic_order": "none"}, "notes_on_the_results": {"notes": ["The band edges are HSE06's, by our DFT code, 0.9 eV apart. Aligned by the mean electrostatic potential, HSE06's valence-band top lies 0.19 eV below r²SCAN+rVV10's, and its conduction-band bottom 0.13 eV above r²SCAN+rVV10's, whose gap is 0.58 eV with the supercell's settings. These values leave out spin–orbit coupling, which narrows the ground state's gap by 0.02 eV. Unless it is said below, a deep level stays put while those edges move, so its depth changes by that edge's shift.", "The defect's levels aren't settled, since at a charge of −1 the whole cell rearranged. Started from the same rearrangement, the perfect supercell gains nothing that matters in PBEsol, so the rearrangement is the defect's own, and reaches too far for this cell.", "The study goes on without counting those runs of the defect, so none of the numbers below is settled. That leaves no calculated state at a charge of −1, though one there may be stable. It may lie far lower, so any formation energy below may be far too high, and any charge beyond those that were calculated is a guess. As the Fermi level rises through the gap, the defect's charge goes from +1 to 0. (+1/0) is shallow: no deeper state of its electron was found, and a hydrogen-like model with a calculated band mass of 0.2 free-electron masses binds it by under 0.01 eV.", "At a charge of +1, it has 5 Te at 2.95 to 3.63 Å, where Te had 5 Te at 2.86 to 3.48 Å.", "Formation energy, not settled: 1.36 eV with the Fermi level in mid-gap (0.91 eV at the valence-band top and 1.81 eV at the conduction-band bottom), under the conditions of growth that favour the defect most, with chemical potentials, counted from the elements at 0 K, of −1.06 eV for I and 0.00 eV for Te, in equilibrium with I₂ gas at 1000 K and 1 bar and elemental Te. These energies put the crystal 24 meV per atom above its competing phases of other formulas, which is within the functional's error, so it is taken as level with them, which narrows the chemical potentials' range or fixes them.", "At a charge of −1 at least one starting structure didn't settle, or rearranged the whole cell, and is left out.", "These further numbers aren't settled. A state at a charge of −1 isn't counted, since the whole cell rearranged. If it is counted, then by r²SCAN+rVV10's own states, at +1 and −1, (+1/−1) lies 0.23 eV below the conduction-band bottom.", "The remaining notes are on the crystal's structure and ground state.", "The crystal lies 27 meV per atom above another structure of this formula, a measured one (COD 9008580) in space group P3_221, whose strongest bonds, judged by their lengths, form chains."], "on_the_method": {"known_error": "Twenty donors' levels were 0.15 eV from measured ones on average, but the seven deeper than 0.1 eV were 0.4 off and the worst 1.4; formation energies were 0.5 eV off for Schottky and Frenkel pairs, nearly all in halides, and a like calculation of neutral oxygen vacancies was 0.8 eV off."}}, "run_times": {"this_property": ["Our DFT code, r²SCAN single point, 2 runs (6 atoms): 6 s (54 k-points) and 9 s (200 k-points) on 4 vCPUs (AMD EPYC).", "Our DFT code, r²SCAN single point with band energies, 6 runs (6 atoms, 112 k-points): from 7 s (bands at 23 k-points) to 18 s (bands at 135 k-points) on 4 vCPUs (AMD EPYC), summing to 63 s.", "Our DFT code, HSE06 single point with band energies (6 atoms, 112 k-points, bands at 12 k-points): 2.9 min on 16 vCPUs (AMD EPYC).", "Our DFT code, r²SCAN single point with band energies (6 atoms, 112 k-points, bands at 4 k-points): 7 s on 4 vCPUs (AMD EPYC).", "Our DFT code, r²SCAN DFPT Γ-point phonons, permittivity and Born charges with their ground state (6 atoms, 200 k-points, 2,048-point k-mesh for the density and further k-points of its own for the field's response): 2.1 min on 16 vCPUs (AMD EPYC).", "pydefect, finite-size charge corrections, 10 runs: 2 to 3 s each on 4 vCPUs (Intel Xeon), summing to 21 s.", "Its runs, timed or not, include those on the perfect crystal, and any on an element, but not those behind its hull of competing phases."]}}